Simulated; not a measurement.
{"property": "charge levels of a point defect", "host": "3C-SiC", "formula": "SiC", "space_group": "F-43m", "defect": "N on a site of C", "symbol": "N_C", "method": "The defects' values and the gaps are calculated by DFT, and not measured. The main ones are the hybrid HSE06's, with r²SCAN's beside them where those were obtained. The program is the DFT code, a plane-wave PAW code, at 420 eV, with one mean-value k-point in each supercell. In every functional the cell is held at r²SCAN's lattice, and the host's sites and the distances between them are r²SCAN's. At each charge r²SCAN relaxed many starts in the small cell (sites, bonds made or broken, spins and random moves), and the best of those in the main cell. HSE06 then relaxed the best few at the charges that might be stable, with further starts where a carrier might settle on one atom. In the main cell the lowest states' energies add r²SCAN's change from that k-point to a 2×2×2 mesh. Charged cells have Kumagai and Oba's correction (Phys. Rev. B 89, 195205), by our own code, with the static permittivity. Band edges are the perfect crystal's in the same functional, a hybrid's from a coarse mesh plus r²SCAN's change to a fine one, and they aren't shifted to the measured gap. As a check of the size, r²SCAN's lowest structures were relaxed again in the large cell. There is no spin–orbit coupling, dispersion term or vibrational energy. Each run's spin is collinear and fixed. Open shells with no net spin were tried only on dangling bonds in a covalent crystal, or where some moments had turned over by themselves. Holes on separate anions were mostly tried only with parallel spins, so their net spin is undecided.", "known_error": "Against 60 measured levels of pairs, most of them in Si and none a deep one in an oxide, this method's HSE06 missed by 0.09 eV on average and by at most 0.42, so close levels or spins may be in the wrong order, and 14 of the 60 came out metastable or at or beyond a band's edge. Against 18 measured binding energies HSE06 missed by 0.21 eV on average and by at most 0.74, nearly always binding too strongly. Other functionals' values weren't checked against measurements. Levels in wide-gap oxides and nitrides are probably less sure, since they move with the share of exact exchange. The large cell moved about 95% of r²SCAN's levels and bindings by 0.09 eV or less, though it tends to move a layered host's further. Searching 61 defects again, with three times the random moves, found a lower state in HSE06 for 5 of them, by 0.2 to 0.5 eV, and at 7 of 183 stable charges.", "definitions": "Each charge has the lowest sites, shape and spin that were found for it, so a level may join states on unlike sites. Levels are thermodynamic. Stable charges, structures and unlabelled values are HSE06's. A level at or just beyond an edge is of a localised state, and may lie inside the real gap, above all where HSE06's is too narrow. Another functional's values are for the same charges, from its own valence band, and may lie outside its own gap. They're left out where no such state was obtained in it, or its lowest isn't counted. A state isn't counted if a carrier has over 30% of its weight spread on the far half of the atoms, so shallow, hydrogen-like levels are missing, and such a donor or acceptor shows as charged across the gap. Nor is one in which the host breaks down at an extreme charge, by joining its anions with more holes than the parts bring or by further atoms leaving their sites, though most that have a milder charge's shape do count, as do most pairs with v_O at +2. Such states weren't searched in full. A state's energy is its cell's less the perfect cell's, with its electrons exchanged at the valence band's top and no reservoir for its atoms. Its nearest atoms are in Å from its middle. An atom's moment is the spin in its share of the cell, which can be a neighbour's dangling bond's. A small v is a vacancy.", "notes_with_values_in_HSE06_unless_they_name_another_method": [], "band_gap_eV": {"HSE06": 2.23, "r2SCAN": 1.71}, "stable_charges_in_HSE06": [1], "charge_transition_levels": [], "states": [{"method": "HSE06, with r²SCAN's change to the finer mesh in its energy", "charge": 1, "stable_for_fermi_levels_eV": [0.0, 2.23], "net_spin_μB": 0, "structure": "One N lies on a 4-fold site of C, with 4 Si at 1.91 Å.", "energy_eV": {"HSE06": -135.61}, "of_which_Kumagai_Oba_correction_eV": 0.152, "nearest_atoms": ["N 0.00 0.00 0.00", "Si -1.10 1.10 1.10", "Si -1.10 -1.10 -1.10", "Si 1.10 -1.10 1.10", "Si 1.10 1.10 -1.10"]}], "search": {"charges_tried": [-1, 0, 1, 2, 3], "r2SCAN_relaxations_in_the_small_cell": 179, "r2SCAN_relaxations_in_the_main_cell": 6, "HSE06_relaxations": 1}, "host_crystal": {"lattice": "relaxed in r²SCAN", "primitive_cell_Å": ["2.1781 -2.1781 0.0000", "-2.1781 0.0000 -2.1781", "2.1781 2.1781 0.0000"], "atoms_Å": ["Si 0.0000 0.0000 0.0000", "C 1.0891 -1.0891 -1.0891"], "static_permittivity_in_r2SCAN_xx_yy_zz": [9.8, 9.8, 9.8], "supercells": {"small": {"atoms": 90, "nearest_image_Å": 10.2}, "main": {"atoms": 216, "nearest_image_Å": 13.1, "matrix": [[-3, 0, 3], [-3, 0, -3], [-3, -6, -3]], "k_point": [0.23, -0.23, -0.25]}, "large": {"atoms": 512, "nearest_image_Å": 17.4}}}, "run_times": ["search of many r²SCAN relaxations, four at a time, in the small cell, 5 runs (90 atoms): 171 to 498 s each on 16 vCPUs (AMD EPYC).", "r²SCAN relaxation, in the main cell, 7 runs: 47 to 113 s each on 8 vCPUs (AMD EPYC).", "HSE06 band edges, in the primitive cell (2 atoms): 6 s on 32 vCPUs (AMD EPYC).", "r²SCAN band edges, in the primitive cell, 2 runs (2 atoms): 4 to 17 s each on 32 vCPUs (AMD EPYC).", "HSE06 relaxation, in the main cell, 2 runs: 5 to 6 s each on one H100.", "r²SCAN single point, in the main cell on 2×2×2 k-points, 3 runs: 57 to 76 s each on 16 vCPUs (AMD EPYC).", "r²SCAN single point, in the main cell: 31 s on 8 vCPUs (AMD EPYC).", "r²SCAN relaxation, in the large cell, 2 runs: 6 s each on one H100."]}